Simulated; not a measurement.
{"formula": "Ni2MnTe3", "space_group": "C2/m", "property": "orbital make-up of the electronic states", "method": {"name": "r²SCAN, with Löwdin's projections of the states", "program": "our DFT code", "known_error": "In our tests on 61 crystals, our DFT code and VASP agreed within 0.05 eV on a centre and 1 point on a share nine times in ten, but another choice of orbitals often changes a share by 10 to 60% of itself, and typically moves a centre by 0.1 eV, or by 0.3 for an early metal's d and 0.7 for a metal's p."}, "notes": ["Our DFT code projects the states on free atoms' orbitals, made orthogonal by Löwdin's method, and our own script averages over energy, so counts and shares are approximate.", "A shell's centre is the mean energy of the middle 80% of its filled states, over all its element's atoms, and its marks are the means around their 10% and 90% points. Its count includes its share of the bonds, so a formally empty shell has one too.", "Energies are from the Fermi level, and states are counted down to −12 eV, or −17 for Te 5s and Te 5p. A shell may have gaps between its marks, so its centre is a mean and needn't be a level. Weight in a distant band can pull a mark far out, and the centre too.", "Densities of states are of both spins, and are converged to about 5%, except beside narrow peaks and in dips. Those at the Fermi level are averaged over about 0.1 eV, so beside a steep edge they take in its tail.", "The rest of the states lies in shells that aren't named, such as most elements' outer s, or in no orbital, as between the atoms. Most metals' empty p shells aren't projected on, so their neighbours' counts and shares take in part of that weight.", "These states are calculated without spin–orbit coupling, which would split Te 5p.", "The remaining notes are on the crystal's structure and ground state.", "r²SCAN can give a metal moments that are too large, or that the real one lacks, and can choose the wrong order."], "caution": "The crystal's structure or ground state is in some doubt; see the notes after the results.", "structure": {"cell": {"a": 19.72, "b": 3.915, "c": 6.997, "beta": 97.87}, "sites": [["Ni", "4i", 0.047, 0, 0.1587], ["Ni", "4i", 0.2842, 0, 0.5909], ["Mn", "4i", 0.3497, 0, 0.9555], ["Te", "4i", 0.0794, 0, 0.8298], ["Te", "4i", 0.2537, 0, 0.2298], ["Te", "4i", 0.4122, 0, 0.635]], "relaxed_in": "r²SCAN", "starting_structure": "a calculated one from the Alexandria database"}, "values": {"filled_shells": {"Ni 3d": {"electrons_per_atom": 8.9, "centre_eV": -1.88, "lower_mark_eV": -3.6, "upper_mark_eV": -0.6}, "Mn 3d": {"electrons_per_atom": 5.5, "centre_eV": -3.22, "lower_mark_eV": -4.5, "upper_mark_eV": -1.3}, "Te 5s": {"electrons_per_atom": 1.8, "centre_eV": -11.79, "lower_mark_eV": -12.6, "upper_mark_eV": -8.0}, "Te 5p": {"electrons_per_atom": 4.4, "centre_eV": -3.49, "lower_mark_eV": -5.5, "upper_mark_eV": -0.8}}, "states_at_the_fermi_level_per_eV_per_atom": 0.66, "mean_states_per_eV_per_atom_in_ranges_from_the_fermi_level": {"−1.5 to 0 eV": 1.14, "−0.3 to 0 eV": 0.75, "0 to 0.3 eV": 0.59, "0 to 1.5 eV": 0.46}, "shares_at_the_fermi_level_percent": {"Ni 3d": 44, "Te 5p": 39, "Mn 3d": 9, "Te 5s": 1, "the rest": 6}, "states_at_the_fermi_level_per_eV_per_atom_of_its_element": {"Ni 3d": 0.88, "Mn 3d": 0.36, "Te 5s": 0.018, "Te 5p": 0.52}}, "ground_state": {"method": "r²SCAN", "program": "our DFT code", "energy_above_hull_meV_per_atom": 64, "magnetic_order": "ferrimagnetic"}, "notes_on_the_results": {"notes": ["Within 1.5 eV of the Fermi level the density of states, per eV and atom and averaged over about 0.1 eV, is highest (1.59) at the lower end of that range. Within 1.5 eV of the Fermi level it is lowest (0.39) at +1.35 eV.", "The remaining notes are on the crystal's structure and ground state.", "Another structure of this formula, one from OQMD in space group P2_1/m, lies 16 meV per atom below the crystal."]}, "run_times": {"this_property": ["Our DFT code, r²SCAN single point with density of states (12 atoms, 405 k-points, 2,890-point k-mesh for the density of states, spin-polarised): 4.4 min on 16 vCPUs (AMD EPYC)."]}}